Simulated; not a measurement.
{"formula": "C16H13ClINO", "space_group": "P-1", "property": "effective masses", "method": {"name": "r²SCAN+rVV10 without spin–orbit coupling or phonons, as the bare bands' conductivity masses, averaged over each edge's carriers at 300 K", "program": "The DFT code and BoltzTraP2 26.3.1"}, "notes": ["A carrier's mass is the harmonic mean over directions.", "The distance to the next band is the least at one k-point, among the states within 0.1 eV of the edge.", "Coordinates of k are in the reciprocal axes of the conventional cell.", "The remaining notes are on the crystal's structure and ground state.", "In a crystal of molecules, the gap in r²SCAN+rVV10 was typically 35 to 45% narrower than by G₀W₀ in our tests."], "values": {"electron_mass_mₑ": 5.4, "electron_masses_by_direction_mₑ": {"at 15° from a": 2.9, "at 23° from [1−1−1]": 6.2, "at 20° from [01−1]": 20}, "electron_density_of_states_mass_mₑ": 6.1, "effective_density_of_conduction_states_at_300_K_per_cm3": 3.8e+20, "conduction_bottom_at": "near k = (0.09, −0.41, 0.37)", "distance_to_the_next_conduction_band_eV": 0.03, "hole_mass_mₑ": 4.8, "hole_masses_by_direction_mₑ": {"at 4° from [011]": 2.5, "at 13° from the normal to the bc plane": 7.3, "at 14° from [01−1]": 11}, "hole_density_of_states_mass_mₑ": 4.3, "effective_density_of_valence_states_at_300_K_per_cm3": 2.3e+20, "valence_top_at": "zone-boundary point k = (0.5, 0.5, 0.5)", "distance_to_the_next_valence_band_eV": 0.02}, "structure": {"cell": {"a": 8.672, "b": 10.072, "c": 9.941, "alpha": 77.36, "beta": 66, "gamma": 65.69}, "sites": [["C", "2i", -0.0141, 0.3619, 0.446], ["C", "2i", 0.094, 0.829, 0.3104], ["C", "2i", 0.0848, 0.1405, 0.5921], ["C", "2i", 0.122, 0.2342, 0.4675], ["C", "2i", 0.1885, 0.6056, 0.4499], ["C", "2i", 0.1873, 0.5736, 0.9114], ["C", "2i", 0.2319, 0.7013, 0.3294], ["C", "2i", 0.2165, 0.4485, 0.8537], ["C", "2i", 0.2406, 0.5625, 0.0292], ["C", "2i", 0.2621, 0.1637, 0.7621], ["C", "2i", 0.2734, 0.8812, 0.56], ["C", "2i", 0.3011, 0.3098, 0.9113], ["C", "2i", 0.3228, 0.4257, 0.0891], ["C", "2i", 0.3215, 0.0227, 0.7004], ["C", "2i", 0.341, 0.177, 0.8478], ["C", "2i", 0.3539, 0.3001, 0.0303], ["H", "2i", 0.0173, 0.4366, 0.3517], ["H", "2i", 0.1236, 0.6801, 0.8645], ["H", "2i", 0.154, 0.256, 0.7374], ["H", "2i", 0.1494, 0.873, 0.5655], ["H", "2i", 0.178, 0.4576, 0.7605], ["H", "2i", 0.2208, 0.6608, 0.0718], ["H", "2i", 0.2607, 0.2074, 0.3907], ["H", "2i", 0.3697, 0.6747, 0.2516], ["H", "2i", 0.3658, 0.8767, 0.445], ["H", "2i", 0.3672, 0.4157, 0.1796], ["H", "2i", 0.3372, 0.7913, 0.6263], ["H", "2i", 0.4205, 0.1943, 0.0768], ["H", "2i", 0.4465, 0.0796, 0.8709], ["O", "2i", 0.4469, 0.914, 0.7204], ["N", "2i", 0.228, 0.0175, 0.6198], ["I", "2i", 0.1539, 0.9743, 0.1285], ["Cl", "2i", 0.3563, 0.4399, 0.4653]], "relaxed_in": "r²SCAN+rVV10", "starting_structure": "a measured one from the Crystallography Open Database"}, "ground_state": {"method": "r²SCAN+rVV10", "program": "dft", "energy_above_hull_meV_per_atom": 250, "magnetic_order": "none"}, "notes_on_the_results": {"notes": ["The remaining notes are on the crystal's structure and ground state.", "Its volume ends 9% smaller than in the measured structure from which it began. The calculation leaves out thermal and zero-point expansion."], "on_the_method": {"known_error": "We have no test on crystals of molecules or on bands as narrow as its electrons' and holes', whose masses depend strongly on the functional, and whose real carriers often hop as small polarons."}}, "run_times": {"this_property": ["r²SCAN+rVV10 single point with band energies, 6 runs (66 atoms, 3×3×3 k-mesh): from 12 s (bands at 1 k-point) to 58 s (bands at 320 k-points) on 16 vCPUs (AMD EPYC), summing to 3.5 min.", "BoltzTraP2, band interpolation and Boltzmann transport (66 atoms, 8 bands, 497 irreducible k-points): 4 s on 4 vCPUs (Intel Xeon).", "Together these used 57 vCPU-minutes."]}}